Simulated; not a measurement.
{"formula": "Mg6IrIn2", "space_group": "Immm", "property": "optical response and colour of a metal", "method": {"name": "r²SCAN", "program": "dft", "known_error": "In our tests on 21 metals, its reflectance near 633 nm missed the measured one by 4 percentage points in the median, but by 19 to 28 in copper, TiN and AuAl₂, and in an earlier test by 38 in VN."}, "notes": ["The spectrum is that of independent particles, without local fields or spin–orbit coupling. The free electrons' damping isn't calculated, but taken as 0.1 eV. The transitions between bands are smeared by 0.1 eV, and their lifetimes, which would smooth peaks and dips, are left out.", "A reflectance is a flat surface's at normal incidence, and the colour is that of its mirror reflection in daylight. They and ε are means over polarisations. The film is free-standing and has that mean ε, and the sunlight is AM1.5G. The sphere is far smaller than the wavelength, and a value for a range is a mean over photon energy.", "The lowest plasmon is taken as the first energy at which ε₁ rises through zero with an ε₂ under 2, or under 5 if that zero is sharp. The strongest peak of energy loss can lie far higher. Over 8 eV ε₁ often grazes zero, so the plasmon can be many eV wide, and another zero could have counted. Its energy hasn't been tested against measurement."], "structure": {"cell": {"a": 4.846, "b": 8.033, "c": 9.896}, "sites": [["Mg", "4g", 0, 0.1742, 0], ["Mg", "8l", 0, 0.201, 0.3501], ["Ir", "2b", 0, 0.5, 0.5], ["In", "4j", 0.5, 0, 0.2976]], "relaxed_in": "r²SCAN", "starting_structure": "a calculated one from the Alexandria database"}, "values": {"unscreened_plasma_energy_of_free_electrons_eV": 5.0, "least_unscreened_plasma_energy_over_polarisations_eV": 4.57, "polarisation_of_plasmon_and_onset": "along c", "lowest_plasmon_eV": 11.76, "interband_onset_eV": null, "reflectance_percent": {"450 nm": 67, "550 nm": 63, "633 nm": 59, "650 nm": 58}, "permittivity_at_633_nm": {"ε1": -0.82, "ε2": 27}, "interband_ε2": {"0.5 eV": 69, "0.75 eV": 42, "1 eV": 35, "1.25 eV": 21, "1.5 eV": 18, "2 eV": 27, "3 eV": 13, "5 eV": 3.5}, "plasmonic_quality_−ε1/ε2_at_633_nm": 0.03, "colour_CIELAB": {"L*": 83, "a*": -1, "b*": -3, "C*": 3}, "sunlight_absorbed_by_an_opaque_piece_percent": 35, "daylight_through_a_10_nm_film_percent": 17, "width_of_hyperbolic_range_eV": 0.0, "absorption_of_a_small_sphere_in_water_um2_per_um3": {"400 to 700 nm": 12, "700 to 1350 nm": 5.6}, "mean_interband_ε2_from_800_to_2500_nm": 34}, "ground_state": {"method": "r²SCAN", "program": "dft", "energy_above_hull_meV_per_atom": 109, "magnetic_order": "none"}, "notes_on_the_results": {"notes": ["The free electrons' plasma energy is 5.00 eV (5.2 along a, 4.6 along b and 5.2 along c). The plasmon is given for light polarised along c, where the crystal conducts best. With the transitions between bands, the lowest plasmon lies at 11.76 eV, where that polarisation's ε₁ rises through zero and ε₂, with the free electrons' part, is 0.41.", "Up to 8 eV, the mean ε₂ of the transitions between bands has a local peak of 27 at 2.0 eV. For light polarised along c, the ε₂ of the transitions between bands is already over 1 at 0.3 eV, the lowest energy that is looked at, so no onset is given. A clear window, in which it stays under 1 just above the plasmon, is looked for only where the plasmon lies under 5 eV.", "At 633 nm, by axis, ε is −3.7 + 25i along a, 4.3 + 30i along b and −3.0 + 24i along c.", "The absorption of a small sphere of it in water has no strong, clear peak between 0.5 and 5 eV, but rises to 137 μm² per μm³ by 5 eV. The sphere's plasmon needs ε₁ near −3.5 and a small ε₂.", "From 1.46 eV to 2.08 eV, ε₁ is negative for one polarisation and positive for another. But to count as hyperbolic it has to be larger in size than ε₂ in both, and no such range is 0.05 eV wide. Within that stretch it comes nearest at 1.60 eV, where ε is −0.22 + 23i along a, 6.1 + 20i along b and −5.4 + 18i along c.", "The remaining notes are on the crystal's structure and ground state.", "The crystal lies 109 meV per atom above another structure of this formula, one built by analogy with a form of Mg₆RhIn₂, in space group P-62m."]}, "run_times": {"this_property": ["r²SCAN single point with independent-particle optics (9 atoms, 360 k-points, 113 bands, k·p interpolation between the k-points): 48 s on 4 vCPUs (AMD EPYC)."]}}